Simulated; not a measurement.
{"formula": "Ca2PtGa6", "space_group": "P-3m1", "property": "Bader charges", "method": {"name": "r²SCAN, with Bader's analysis of the density", "program": "our DFT code", "known_error": "In our tests on over 100 crystals, our DFT code's and VASP's mean charges of an element differed by 0.01 e in the median, and by about 0.3 e at most, in perchlorates, where our DFT code's match a calculation with all the electrons."}, "notes": ["A Bader charge is not an oxidation state: in a salt it's usually smaller, and in an alloy it also counts how the atoms share the space.", "Our own script averages the atoms' charges, and gives any maximum of the density on a bond between two like atoms of a non-metal or metalloid to those atoms.", "Electrons between the atoms, as in an electride, count as an atom's unless the density has a maximum there.", "The values leave out spin–orbit coupling."], "values": {"mean_charges_e": {"Ca": 1.36, "Pt": -1.44, "Ga": -0.21}, "mean_basin_volumes_Å3": {"Ca": 13.8, "Pt": 26.2, "Ga": 19.3}}, "structure": {"cell": {"a": 5.722, "c": 5.989}, "sites": [["Ca", "2d", "1/3", "2/3", 0.128], ["Pt", "1a", 0, 0, 0], ["Ga", "6i", 0.1722, 0.8278, 0.6684]], "relaxed_in": "r²SCAN", "starting_structure": "a calculated one from the Alexandria database"}, "ground_state": {"method": "r²SCAN", "program": "our DFT code", "energy_above_hull_meV_per_atom": 63, "magnetic_order": "none"}, "run_times": {"this_property": ["Our DFT code, r²SCAN single point with Bader charges (9 atoms, 675 k-points): 47 s on 4 vCPUs (Intel Xeon)."]}}